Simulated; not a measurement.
{"formula": "Mg2MnPuO6", "space_group": "R3", "property": "relaxed structure and formation energy", "method": {"name": "r²SCAN+U (U = 1.7 eV on Mn and 1 eV on Pu)", "program": "dft", "known_error": "On 18 oxides and halides of Np and Pu in our tests, each left out of the fit of its elements' energies, it missed measured formation enthalpies by 0.04 eV per atom on average, but, partly against estimated enthalpies, it put some halides 0.05 to 0.27 too low."}, "notes": ["A learned potential took the relaxation's first steps, and DFT finished it. No distortion of lower symmetry was looked for, except any that an order of spins or orbitals brings, so the crystal may be unstable against one.", "The values with spin–orbit coupling rest on a further run, with no atom moved and the spins started along c. All the others leave it out.", "The hull is built from a list of measured and predicted phases of these elements, in the same method. Most of those were relaxed by a learned potential and then loosely by DFT, which in a few left the potential's cell as it was.", "The energies of the metals with a U, and of O₂, F₂ and Cl₂, each have a shift that is fitted to measured formation enthalpies.", "The density takes Pu's mass number as 244.", "A label such as Mg1 counts that element's sites, in the structure's order.", "The formation energy is relative to hcp Mg, Mn's fitted energy, Pu's fitted energy and O₂'s fitted energy.", "Our list of phases has no other structure of this formula, so none was compared.", "The moments on plutonium are the spins alone, without the orbital moment, which opposes the spin and is usually as large or larger. The real moments on plutonium, and their order, may be quite different, or they may vanish.", "Plutonium has no stable isotope, so this crystal is radioactive.", "The formation energy isn't corrected for spin–orbit coupling.", "In our tests on oxides, the gap in r²SCAN with a U missed measured ones by 0.5 eV on average, and was about as often too wide as too narrow.", "r²SCAN+U can choose the wrong magnetic order, or give one to a crystal that really has none."], "caution": "Some of these results are doubtful; see the notes after them.", "structure": {"cell": {"a": 5.224, "c": 14.193}, "sites": [["Mg", "3a", 0, 0, 0], ["Mg", "3a", 0, 0, 0.5121], ["Mn", "3a", 0, 0, 0.2069], ["Pu", "3a", 0, 0, 0.7187], ["O", "9b", -0.0244, 0.6679, 0.6092], ["O", "9b", 0.0434, 0.3924, 0.7862]], "relaxed_in": "r²SCAN+U (U = 1.7 eV on Mn and 1 eV on Pu)", "before_relaxation": {"source": "a calculated one from the Alexandria database", "space_group": "R3", "cell": {"a": 5.348, "c": 14.437}, "sites": [["Mg", "3a", 0, 0, 0], ["Mg", "3a", 0, 0, 0.4939], ["Mn", "3a", 0, 0, 0.2052], ["Pu", "3a", 0, 0, 0.7001], ["O", "9b", 0.0013, 0.7014, 0.6053], ["O", "9b", 0.0303, 0.3595, 0.7697]]}}, "values": {"formation_energy_eV_per_atom": -2.736, "energy_above_hull_meV_per_atom": 167, "band_gap_eV": 1.33, "gap_is_direct": false, "least_direct_gap_eV": 1.43, "density_g_per_cm3": 6.59, "volume_Å3_per_atom": 11.18, "magnetic_order": "ferromagnetic", "kind_of_order_is_decided_in_this_method": true, "net_moment_μB_per_formula_unit": 7.0, "band_gap_with_spin_orbit_eV": 1.23, "dimensions_of_bonding": 3, "is_polar": true, "nearest_neighbours_Å": {"Mn–O": 1.93, "Mg–O": 2.02, "Pu–O": 2.17}, "neighbours": {"Mg1": "6 O (3 at 2.04 and 3 at 2.25 Å) [MgO₆ octahedron, uneven bonds, angles 69 to 105°]", "Mg2": "6 O (3 at 2.02 and 3 at 2.17 Å) [MgO₆ octahedron, angles 78 to 104°]", "Mn": "6 O (3 at 1.93 and 3 at 1.95 Å) [MnO₆ octahedron, angles 83 to 97°]", "Pu": "6 O (3 at 2.17 and 3 at 2.28 Å) [PuO₆ octahedron, angles 79 to 102°]", "O1": "1 Mn at 1.95 Å, 2 Mg at 2.04 and 2.17 Å and 1 Pu at 2.28 Å", "O2": "1 Mn at 1.93 Å, 2 Mg at 2.02 and 2.25 Å and 1 Pu at 2.17 Å"}, "shortest_distances_of_other_pairs_Å": {"Mg–Pu": 2.93, "Mg–Mn": 2.94, "Mg–Mg": 3.73, "Mn–Pu": 3.73}, "lowest_mixture_of_other_formulas": [{"formula": "Mg2MnO4", "space_group": "P4_122", "share_of_atoms": 0.7, "formation_energy_eV_per_atom": -2.598, "structure_is_by_analogy": true}, {"formula": "PuO2", "space_group": "Fm-3m", "share_of_atoms": 0.3, "formation_energy_eV_per_atom": -3.613, "structure_is_from": "the Materials Project"}], "energy_above_that_mixture_meV_per_atom": 167}, "notes_on_the_results": {"notes": ["Through its 6 O, Mg1 shares a face with 1 Mn, edges with 3 Pu, and corners with 6 Mg (Mg–O–Mg 125 to 135°) and 3 Mn. Through its 6 O, Mg2 shares a face with 1 Pu, edges with 3 Mn, and corners with 6 Mg (Mg–O–Mg 125 to 135°) and 3 Pu. Through its 6 O, Mn shares a face with 1 Mg, edges with 3 Mg, and corners with 3 Mg and 6 Pu. Through its 6 O, Pu shares a face with 1 Mg, edges with 3 Mg, and corners with 3 Mg and 6 Mn.", "The gap depends on the magnetic order: on the k-points of the final runs in r²SCAN+U, an order with opposed spins at +11.2 meV per Mn or Pu atom has a gap about 0.5 eV wider than the given order's.", "Occupations of the d and f shells' natural orbitals, out of 1 for each spin, with U = 1.7 eV on Mn and 1 eV on Pu: Mn, majority 0.99 × 3, 0.53 × 2 and minority 0.30 × 2, 0.11, 0.10 × 2; Pu, majority 0.99, 0.98 × 2, 0.97, 0.18 × 2, 0.14 and minority 0.11 × 3, 0.04 × 3, 0.01. These 5f orbitals are found without spin–orbit coupling, which would mix them, so the real states are combinations of them.", "The electrons with a U may settle in several states, and this is the lowest that a search found in this cell.", "The band gap is indirect, from the zone-boundary point k = (0, 0.5, 1) to a point near k = (0, 0, 0.55). Both edges of the gap belong to the majority spin. The least direct gap within one spin lies at a point near k = (0, 0.37, 0.86). Here k is in the reciprocal axes of the conventional cell."]}, "run_times": {"relaxation_and_ground_state": ["The learned potential PET-OMat, first guess at the structure, which DFT may not use (10 atoms): 8 s on 4 vCPUs (AMD EPYC).", "r²SCAN+U single point, 12 runs (spin-polarised): from 24 s (10 atoms, 4×4×4 k-mesh, light settings) to 2.3 min (10 atoms, 7×7×7 k-mesh) on 4 vCPUs (Intel Xeon), summing to 11 min.", "r²SCAN+U single point, 5 runs (spin-polarised): from 21 s (10 atoms, 98 k-points) to 8.2 min (40 atoms, 128 k-points) on 16 vCPUs, summing to 12 min.", "r²SCAN+U search for the lowest filling of the orbitals, 2 runs (10 atoms, 25 k-points, spin-polarised, light settings): 22 s to 1.9 min each on 4 vCPUs (Intel Xeon).", "r²SCAN+U relaxation, 3 runs (spin-polarised): from 74 s (20 atoms, 49 k-points, 6 steps) to 5.5 min (40 atoms, 24 k-points, 5 steps) on 16 vCPUs (Intel Xeon), summing to 9.0 min.", "r²SCAN+U single point with band energies, 2 runs (10 atoms, 8×8×8 k-mesh, spin-polarised): 51 s (bands at 91 k-points) and 61 s (bands at 30 k-points) on 16 vCPUs (Intel Xeon).", "r²SCAN+U single point with band energies (10 atoms, 4×4×4 k-mesh, bands at 14 k-points, spin-polarised): 56 s on 4 vCPUs (Intel Xeon).", "r²SCAN+U+SOC single point with band energies (10 atoms, 4×4×4 k-mesh, bands at 14 k-points): 3.0 min on 4 vCPUs (Intel Xeon).", "Together these used 7.2 vCPU-hours."]}}